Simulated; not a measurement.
{"formula": "Cd2Sn2SbP3", "space_group": "C2", "property": "infrared spectrum", "method": {"name": "r²SCAN+rVV10, from the harmonic vibrations at Γ and the Born charges, with the response to a field in r²SCAN", "program": "our DFT code", "known_error": "In our tests of r²SCAN on 200 measured infrared and Raman lines of 41 crystals, half of the frequencies were within 1.6% and nine in ten within 7%, soft ones worst, but no intensity was compared with a measurement."}, "notes": ["By symmetry, the optical modes are 10A + 11B, seen in both Raman and infrared spectra.", "The lines are at their harmonic, transverse frequencies. Stability away from Γ wasn't calculated. Intensities are areas, averaged over directions and for a mole of the formula as it's written. A relative one has the largest as 100. Brackets give the direction of the field that is absorbed. Only the main shares of the kinetic energy are given. A line with no motion named may still stretch bonds.", "The remaining notes are on the crystal's structure and ground state.", "The ground state's two gaps alone don't show whether spin–orbit coupling has inverted the bands."], "caution": "Some of these results are doubtful; see the notes after them.", "structure": {"cell": {"a": 13.273, "b": 6.029, "c": 6.097, "beta": 116.65}, "sites": [["Cd", "4c", 0.1358, 0, 0.8632], ["Sn", "4c", 0.1286, 0.5332, 0.3909], ["Sb", "2a", 0, 0.2603, 0], ["P", "2b", 0, 0.7672, 0.5], ["P", "4c", 0.2505, 0.2739, 0.7393]], "relaxed_in": "r²SCAN+rVV10", "starting_structure": "a calculated one from the Open Quantum Materials Database"}, "values": {"infrared_active_lines": 21, "strongest_line_cm-1": 298, "its_intensity_km_per_mol": 452, "total_intensity_km_per_mol": 2482, "highest_polar_longitudinal_frequency_cm-1": 344, "lines": [{"frequency_cm-1": 48, "symmetry": "B (⊥ b)", "relative_intensity": 0, "raman_active": true, "kinetic_energy": "Cd 57%, Sn 19%, Sb 15%"}, {"frequency_cm-1": 49, "symmetry": "A (∥ b)", "relative_intensity": 0, "raman_active": true, "kinetic_energy": "Cd 64%"}, {"frequency_cm-1": 68, "symmetry": "B (⊥ b)", "relative_intensity": 0, "raman_active": true, "kinetic_energy": "Cd 55%, Sn 29%"}, {"frequency_cm-1": 70, "symmetry": "A (∥ b)", "relative_intensity": 0, "raman_active": true, "kinetic_energy": "Cd 63%, Sn 24%"}, {"frequency_cm-1": 79, "symmetry": "B (⊥ b)", "relative_intensity": 0, "raman_active": true, "kinetic_energy": "Sn 51%, Sb 21%, Cd 21%"}, {"frequency_cm-1": 87, "symmetry": "A (∥ b)", "relative_intensity": 0, "raman_active": true, "kinetic_energy": "Sn 62%, Cd 26%"}, {"frequency_cm-1": 135, "symmetry": "A (∥ b)", "relative_intensity": 6, "raman_active": true, "kinetic_energy": "Cd 63%, Sn 25%"}, {"frequency_cm-1": 139, "symmetry": "B (⊥ b)", "relative_intensity": 3, "raman_active": true, "kinetic_energy": "Sn 50%, Cd 47%"}, {"frequency_cm-1": 164, "symmetry": "B (⊥ b)", "relative_intensity": 16, "raman_active": true, "kinetic_energy": "Sb 63%, Cd 36%"}, {"frequency_cm-1": 165, "symmetry": "A (∥ b)", "relative_intensity": 0, "raman_active": true, "kinetic_energy": "Sn 61%, Cd 32%"}, {"frequency_cm-1": 186, "symmetry": "A (∥ b)", "relative_intensity": 4, "raman_active": true, "kinetic_energy": "Sn 48%, Sb 47%"}, {"frequency_cm-1": 190, "symmetry": "B (⊥ b)", "relative_intensity": 10, "raman_active": true, "kinetic_energy": "Sb 55%, Sn 42%"}, {"frequency_cm-1": 267, "symmetry": "A (∥ b)", "relative_intensity": 67, "raman_active": true, "kinetic_energy": "P 85%", "motion": "stretches Cd–P"}, {"frequency_cm-1": 271, "symmetry": "B (⊥ b)", "relative_intensity": 63, "raman_active": true, "kinetic_energy": "P 92%", "motion": "stretches Cd–P"}, {"frequency_cm-1": 283, "symmetry": "B (⊥ b)", "relative_intensity": 93, "raman_active": true, "kinetic_energy": "P 88%", "motion": "stretches Cd–P"}, {"frequency_cm-1": 292, "symmetry": "A (∥ b)", "relative_intensity": 31, "raman_active": true, "kinetic_energy": "P 92%", "motion": "stretches Sn–P and Cd–P"}, {"frequency_cm-1": 298, "symmetry": "B (⊥ b)", "relative_intensity": 100, "raman_active": true, "kinetic_energy": "P 81%, Sn 15%", "motion": "stretches Sn–P and Cd–P"}, {"frequency_cm-1": 316, "symmetry": "A (∥ b)", "relative_intensity": 77, "raman_active": true, "kinetic_energy": "P 85%", "motion": "stretches Sn–P"}, {"frequency_cm-1": 320, "symmetry": "B (⊥ b)", "relative_intensity": 1, "raman_active": true, "kinetic_energy": "P 95%", "motion": "stretches Sn–P"}, {"frequency_cm-1": 322, "symmetry": "A (∥ b)", "relative_intensity": 4, "raman_active": true, "kinetic_energy": "P 88%", "motion": "stretches Sn–P and Cd–P"}, {"frequency_cm-1": 333, "symmetry": "B (⊥ b)", "relative_intensity": 73, "raman_active": true, "kinetic_energy": "P 86%", "motion": "stretches Sn–P"}]}, "ground_state": {"method": "r²SCAN+rVV10", "program": "our DFT code", "energy_above_hull_meV_per_atom": 25, "magnetic_order": "none"}, "repeats": [{"of": "the infrared spectrum", "report": ["The force constants were calculated again, by displacements in VASP with r²SCAN+rVV10, on the first calculation's structure, with no atom relaxed again. The highest mode lies at 333 cm⁻¹. The line at 298 cm⁻¹ moves to 297. The strengths weren't repeated, so the choice of the strongest line is the first calculation's. In r²SCAN+rVV10 the least direct gap is only 0.46 eV, and under 1 eV VASP's response needs more k-points than we give it time for.", "A value that rests on strengths which weren't repeated (here the strength of the strongest infrared line; the strength per volume of all the infrared lines; the share of the strongest infrared line in the strength of all) isn't checked by this."], "run_times": {"this_calculation": ["Our DFT code, r²SCAN+rVV10 finite-difference Γ-point phonons with their ground state (8 atoms, 720 k-points): 9.4 min on 16 vCPUs (AMD EPYC)."]}}], "notes_on_the_results": {"notes": ["The second strongest line, at 283 cm⁻¹, is 93% as strong as the strongest, so a small error could make them change places.", "The Born charges, as means over directions and each element's atoms, are 2.09 for Cd, 2.52 for Sn, −1.56 for Sb and −2.55 for P.", "Spin–orbit coupling may invert the bands, and these values, which leave it out, could then be far off.", "The remaining notes are on the crystal's structure and ground state.", "In r²SCAN+rVV10, a gap as narrow as this crystal's is often half the real one, or less."]}, "run_times": {"this_property": ["Our DFT code, r²SCAN+rVV10 finite-difference Γ-point phonons with their ground state (8 atoms, 200 k-points): 3.0 min on 16 vCPUs (AMD EPYC).", "Our DFT code, r²SCAN DFPT permittivity and Born charges with their ground state (8 atoms, 200 k-points, further k-points of its own for the field's response): 3.2 min on 16 vCPUs (AMD EPYC).", "Together these used 99 vCPU-minutes."]}}